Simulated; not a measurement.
{"formula": "K2MgH4", "space_group": "I4/mmm", "property": "point defect", "of": {"defect": "Ba on K's site"}, "method": {"name": "HSE06 supercell at one k-point, with the atoms held where r²SCAN left them after a search in PBEsol, and corrected for its size", "program": "VASP 6.6.1, with our DFT code for the band gap and the permittivities, and pydefect 0.10.1 for the correction"}, "notes": ["Charges from +1 to −3 were calculated, in a supercell of 63 atoms whose images lie 10.9 Å apart. There, at one mean-value k-point, away from Γ, VASP relaxed 18 defect structures with PBEsol, and then, with r²SCAN, the best at each charge that the defect held. A relaxation stops, often at its first step in the second functional, once it is predicted to gain under 4 meV more in the first or 8 meV in the second, and that gain is counted. One that runs out of steps may have up to 50 meV left. The size correction (after Kumagai and Oba) uses a static permittivity of 6.4 to 7.6 by axis.", "Only the nearest neighbours are listed, so longer bonds may be left out.", "The remaining notes are on the crystal's structure and ground state.", "The gap in r²SCAN is typically 20 to 30% too narrow, by our tests."], "caution": "Some of these results are doubtful; see the notes after them.", "structure": {"cell": {"a": 4.009, "c": 13.529}, "sites": [["K", "4e", 0, 0, 0.3558], ["Mg", "2a", 0, 0, 0], ["H", "4c", 0, 0.5, 0], ["H", "4e", 0, 0, 0.1479]], "relaxed_in": "r²SCAN", "starting_structure": "a measured one, of the deuterated compound, from the Crystallography Open Database"}, "values": {"host_band_gap_eV": 4.51, "stable_charges": [1, 0], "transition_levels": [{"charges": "+1/0", "above_valence_band_eV": 4.08, "below_conduction_band_eV": 0.43}]}, "ground_state": {"method": "r²SCAN", "program": "our DFT code", "energy_above_hull_meV_per_atom": 0, "magnetic_order": "none"}, "notes_on_the_results": {"notes": ["VASP then ran HSE06 on three of the defect's structures and on the perfect cell, with the atoms held. Those are the states that were stable in r²SCAN or might become so, and the hybrid hasn't tested any other charge. The valence-band top is the perfect cell's highest level, moved by r²SCAN's step from its k-point to the true top, and the gap of 4.5 eV is HSE06's by our DFT code.", "As the Fermi level rises through the gap, the defect's charge goes from +1 to 0. (+1/0) lies 4.08 eV above the valence-band top and 0.43 eV below the conduction-band bottom. No negative state was found to be stable in the gap (though the crossing (0/−1) lies only 0.10 eV inside the conduction band).", "Counting from the valence-band top, the study from r²SCAN's energies, in the same gap, has (+1/0) at 4.06 eV.", "At a charge of +1, it has 9 H at 2.65 to 2.79 Å, where K had 9 H at 2.80 to 2.83 Å. At a charge of 0, with one unpaired electron, it has 9 H at 2.73 to 2.78 Å, where K had 9 H at 2.80 to 2.83 Å.", "HSE06 often makes so wide a gap too narrow, by a few tenths of an eV or, in the widest, by over 2 eV, so levels may lie further from one edge or both than is given, and one just inside the true gap may be missed."], "on_the_method": {"known_error": "Twenty donors' levels were 0.13 eV from measured ones on average, but the eight deeper than 0.1 eV were 0.3 off and the worst 1.2."}}, "run_times": {"this_property": ["Our DFT code, r²SCAN single point (7 atoms, 100 k-points): 4 s on 4 vCPUs (AMD EPYC).", "Our DFT code, HSE06 single point with band energies (7 atoms, 75 k-points, bands at 5 k-points): 17 s on 16 vCPUs (AMD EPYC).", "Our DFT code, r²SCAN single point with band energies (7 atoms, 147 k-points, bands at 4 k-points): 4 s on 4 vCPUs (AMD EPYC).", "Our DFT code, r²SCAN DFPT Γ-point phonons, permittivity and Born charges with their ground state (7 atoms, 100 k-points, further k-points of its own for the field's response): 17 s on 4 vCPUs (AMD EPYC).", "pydefect, finite-size charge corrections, 22 runs: 2 to 3 s each on 4 vCPUs (AMD EPYC), summing to 58 s.", "Its runs, timed or not, include those on the perfect crystal, and the semilocal search for the defect's structures."]}}